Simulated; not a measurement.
{"formula": "BeS", "space_group": "R3m", "property": "point defect", "of": {"defect": "interstitial H"}, "method": {"name": "r²SCAN supercell at one k-point, searched from several starting structures in PBEsol, corrected for its size, and set against HSE06's band edges", "program": "VASP 6.6.1, with our DFT code for the band edges and the permittivity, and pydefect 0.10.1 for the correction", "known_error": "This sort of defect wasn't checked systematically, but donors' levels deeper than 0.1 eV were 0.4 eV from measured ones on average, and anion vacancies' 0.6 eV; formation energies were 0.5 eV off for Schottky and Frenkel pairs, nearly all in halides, and a like calculation of neutral oxygen vacancies was 0.8 eV off."}, "notes": ["Charges from +1 to −1 were calculated, in a supercell of 640 atoms whose images lie 13.8 Å apart. There, at one mean-value k-point, away from Γ, VASP relaxed twelve defect structures with PBEsol, and then, with r²SCAN, the best at each charge that the defect held. A relaxation stops, often at its first step in the second functional, once it is predicted to gain under 4 meV more in the first or 8 meV in the second, and that gain is counted. One that runs out of steps may have up to 50 meV left. The size correction (after Kumagai and Oba) uses a static permittivity of 7.1.", "Only its likeliest places were calculated, so a lower one may have been missed. Only the nearest neighbours are listed, so longer bonds may be left out.", "The remaining notes are on the crystal's structure and ground state.", "The gap in r²SCAN is typically 20 to 30% too narrow, by our tests."], "caution": "Some of these results are doubtful; see the notes after them.", "values": {"stable_charges": null, "transition_levels": null, "formation_energy_with_fermi_level_at_valence_band_top_eV": null, "formation_energy_with_fermi_level_in_mid_gap_eV": null}, "structure": {"cell": {"a": 3.442, "c": 168.76}, "sites": [["Be", "3a", 0, 0, 0], ["Be", "3a", 0, 0, 0.0334], ["Be", "3a", 0, 0, 0.0668], ["Be", "3a", 0, 0, 0.1168], ["Be", "3a", 0, 0, 0.1668], ["Be", "3a", 0, 0, 0.2167], ["Be", "3a", 0, 0, 0.2667], ["Be", "3a", 0, 0, 0.3167], ["Be", "3a", 0, 0, 0.3834], ["Be", "3a", 0, 0, 0.4335], ["Be", "3a", 0, 0, 0.4834], ["Be", "3a", 0, 0, 0.5334], ["Be", "3a", 0, 0, 0.5834], ["Be", "3a", 0, 0, 0.6334], ["Be", "3a", 0, 0, 0.6834], ["Be", "3a", 0, 0, 0.7501], ["Be", "3a", 0, 0, 0.8001], ["Be", "3a", 0, 0, 0.8501], ["Be", "3a", 0, 0, 0.9001], ["Be", "3a", 0, 0, 0.95], ["S", "3a", 0, 0, 0.0125], ["S", "3a", 0, 0, 0.0459], ["S", "3a", 0, 0, 0.0793], ["S", "3a", 0, 0, 0.1293], ["S", "3a", 0, 0, 0.1793], ["S", "3a", 0, 0, 0.2292], ["S", "3a", 0, 0, 0.2792], ["S", "3a", 0, 0, 0.3292], ["S", "3a", 0, 0, 0.396], ["S", "3a", 0, 0, 0.446], ["S", "3a", 0, 0, 0.4959], ["S", "3a", 0, 0, 0.5459], ["S", "3a", 0, 0, 0.5959], ["S", "3a", 0, 0, 0.6458], ["S", "3a", 0, 0, 0.6959], ["S", "3a", 0, 0, 0.7626], ["S", "3a", 0, 0, 0.8126], ["S", "3a", 0, 0, 0.8626], ["S", "3a", 0, 0, 0.9126], ["S", "3a", 0, 0, 0.9625]], "relaxed_in": "r²SCAN", "starting_structure": "a guess, made by putting other elements into another crystal's structure, and relaxing or resizing it with learned potentials"}, "ground_state": {"method": "r²SCAN", "program": "our DFT code", "energy_above_hull_meV_per_atom": 0, "magnetic_order": "none"}, "notes_on_the_results": {"notes": ["The band edges are HSE06's, by our DFT code, 4.1 eV apart. Aligned by the mean electrostatic potential, HSE06's valence-band top lies 0.45 eV below r²SCAN's, and its conduction-band bottom 0.04 eV above r²SCAN's, whose gap is 3.61 eV with the supercell's settings. Unless it is said below, a deep level stays put while those edges move, so its depth changes by that edge's shift.", "The defect's levels aren't settled, since at a charge of −1 a run didn't finish or didn't settle.", "The study goes on without counting those runs of the defect, so none of the numbers below is settled. As the Fermi level rises through the gap, the defect's charge goes from +1 to −1. (+1/−1) lies 2.38 eV above the valence-band top and 1.72 eV below the conduction-band bottom. It takes more than one electron at once (negative U), and there the charge 0 lies 0.39 eV higher. A missing state could only deepen the donor level.", "At a charge of +1, it has 1 S at 1.34 Å. At a charge of −1, it has 2 Be at 1.42 to 1.49 Å.", "Formation energy, not settled: 2.66 eV with the Fermi level in mid-gap (0.61 eV at the valence-band top and 1.27 eV at the conduction-band bottom), under the conditions of growth that favour the defect most, with a chemical potential, counted from the element at 0 K, of −0.71 eV for H, in equilibrium with H₂ gas at 1000 K and 1 bar. Steam and other gaseous compounds are counted only as solids at 0 K, so in a crystal that hydrogen reduces easily the true energy is higher. From H₂ gas at 1000 K and 1 bar, whatever else that would form, H⁺ costs 0.61 eV with the Fermi level at the valence-band top.", "At a charge of 0 the defect can capture an electron from the conduction-band bottom, which frees 2.11 eV. Its luminescence isn't settled, since its levels aren't, so these numbers are only for information. The atoms then move, by 2.7 amu^½ Å in mass-weighted distance, and give 1.27 eV to phonons, so the emission peaks at 0.84 eV. By the forces that set off that motion, the phonons' mean energy is 49 meV, and so the Huang–Rhys factor is 26. That makes the band 0.59 eV wide at half its height in the cold, and 0.68 eV at 300 K. The two states' parabolas cross 0.14 eV up, which is the classical barrier to capture without light. Any error in HSE06's gap passes into these energies. This capture is at the level (0/−1), 1.99 eV above the valence-band top and 2.11 eV below the conduction-band bottom. That isn't among the levels above, since the state at a charge of 0 misses being stable by 0.39 eV where it comes nearest. In that state, with one unpaired electron and 53% of the atoms' spin on one H, it has 4 Be at 1.91 to 2.25 Å and 1 S at 2.27 Å.", "At a charge of −1 at least one starting structure didn't settle, or rearranged the whole cell, and is left out.", "Another form of this crystal is 1 meV per atom lower, so this one may be unstable to a distortion that this supercell can't hold."]}, "run_times": {"this_property": ["Our DFT code, r²SCAN single point (40 atoms, 49 k-points): 8 s on 16 vCPUs (Intel Xeon).", "Our DFT code, HSE06 single point with band energies (40 atoms, 49 k-points, bands at 1 k-point): 2.0 min on 32 vCPUs (Intel Xeon).", "Our DFT code, r²SCAN single point with band energies (40 atoms, 100 k-points, bands at 4 k-points): 27 s on 16 vCPUs (Intel Xeon).", "Our DFT code, r²SCAN DFPT Γ-point phonons, permittivity and Born charges with their ground state (40 atoms, 49 k-points, 240-point k-mesh for the field's response in a reduced basis): 77 min on 16 vCPUs (Intel Xeon).", "pydefect, finite-size charge corrections, 10 runs: 9 to 16 s each on 4 vCPUs, summing to 2.1 min.", "Its runs, timed or not, include those on the perfect crystal, and any on an element, but not those behind its hull of competing phases."]}}